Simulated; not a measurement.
{"formula": "Al2Se3", "space_group": "Cc", "property": "electronic permittivity and Born charges", "method": {"name": "HSE06 perturbation theory, with the ions held, on the structure from r²SCAN+rVV10", "program": "dft", "known_error": "In our tests of HSE06 on 19 crystals without moments, the electronic permittivity was typically 2% from the measured one, and at worst 35% too low."}, "notes": ["The indices and the reflectance, at normal incidence, hold well below the gap and above the vibrations, and the polarisability is by Clausius and Mossotti's relation. A single permittivity is a mean over directions, and the single index and the reflectance follow from the mean electronic permittivity. The principal indices are listed lowest first, and the birefringence is their spread.", "Tensors have x along a and y in the plane of a and b, and a Born tensor is that of the atom at its site's listed position, with a row for each direction of the field. An element's sites are numbered in the structure's order.", "The structure's stability wasn't tested in HSE06.", "The remaining notes are on the crystal's structure and ground state.", "A crystal with this formula and space group has been made, but this one began from another, predicted structure, and needn't have the same arrangement of atoms.", "The gap in r²SCAN+rVV10 is typically 20 to 30% too narrow, by our tests."], "caution": "The crystal's structure or ground state is in some doubt; see the notes after the results.", "structure": {"cell": {"a": 6.68, "b": 11.725, "c": 6.656, "beta": 108.64}, "sites": [["Al", "4a", 0, 0.0847, 0], ["Al", "4a", 0.0314, 0.2525, 0.5026], ["Se", "4a", 0.1352, 0.4152, 0.3644], ["Se", "4a", 0.1457, 0.2542, 0.8877], ["Se", "4a", 0.1586, 0.0792, 0.3837]], "relaxed_in": "r²SCAN+rVV10", "starting_structure": "a calculated one from the Alexandria database"}, "values": {"electronic_permittivity": 5.46, "refractive_index": 2.34, "principal_refractive_indices": [2.325, 2.326, 2.356], "birefringence": 0.031, "reflectance_below_the_gap": 0.16, "electronic_polarisability_Å3_per_formula_unit": 17.6, "electronic_permittivity_tensor": [[5.45, 0, -0.06], [0, 5.41, 0], [-0.06, 0, 5.51]], "born_charges_e": [{"site": "Al1", "mean": 2.52, "tensor": [[2.63, 0.39, -0.19], [-0.59, 2.42, -0.05], [-0.27, -0.03, 2.5]]}, {"site": "Al2", "mean": 2.5, "tensor": [[2.47, 0.48, 0.09], [-0.41, 2.5, -0.29], [0.18, 0.27, 2.53]]}, {"site": "Se1", "mean": -1.6, "tensor": [[-2.11, -0.51, -0.05], [-0.53, -1.55, 0.06], [-0.1, -0.02, -1.13]]}, {"site": "Se2", "mean": -1.71, "tensor": [[-1.98, -0.55, -0.21], [-0.45, -1.24, 0.36], [-0.21, 0.37, -1.9]]}, {"site": "Se3", "mean": -1.71, "tensor": [[-1.0, -0.13, 0.36], [-0.03, -2.14, 0.09], [0.4, -0.04, -2.01]]}]}, "ground_state": {"method": "r²SCAN+rVV10", "program": "dft", "energy_above_hull_meV_per_atom": 5, "magnetic_order": "none"}, "notes_on_the_results": {"notes": ["The remaining notes are on the crystal's structure and ground state.", "The crystal lies 5 meV per atom above another structure of this formula, one built by analogy with a form of GaCrSe₃, in space group Pnma."]}, "run_times": {"this_property": ["HSE06 single point (10 atoms, 3×3×3 k-mesh): 18 s on 16 vCPUs (Intel Xeon).", "HSE06 DFPT permittivity and Born charges with their ground state (10 atoms, 3×3×3 k-mesh, further k-points of its own for the field's response): 7.4 min on 16 vCPUs (Intel Xeon).", "Together these used 2.0 vCPU-hours."]}}